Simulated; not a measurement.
{"formula": "V3SeI3Br4", "space_group": "P1", "property": "electric field gradients and quadrupole couplings", "method": {"name": "r²SCAN+U+rVV10 (U = 1 eV on V)", "program": "dft", "known_error": "In our tests on 74 crystals, none a known magnet or with a U, 83 quadrupole couplings lay typically 10% from the measured ones, but small ones can be far off, and in four salts with nearly degenerate d orbitals Fe's Mössbauer splittings were mostly 1.6 to 3 times too large."}, "notes": ["The gradients are for atoms at rest. Vzz is the tensor's principal value of largest size. A coupling is the size of eQVzz/h, for the isotope's tabulated quadrupole moment Q (Stone, IAEA, INDC(NDS)-0833, 2021). A site's number counts its element's sites in the structure's order.", "Spin–orbit coupling is left out, which can move the gradients at and beside I. In our tests it moved some heavy elements' by next to nothing, and Bi's in Bi₂Se₃ by over half.", "The gradients are those of the magnetic state, whose order, uneven filling of the orbitals or slight distortion can give a site a gradient or an asymmetry that the structure's symmetry forbids. Where it makes a site's atoms differ, the largest is given. An NQR line leaves out the hyperfine field of that order, which would split it.", "The remaining notes are on the crystal's structure and ground state.", "In our tests on five chlorides and bromides, the gap in r²SCAN with a U was up to 1.5 eV too narrow.", "With spin–orbit coupling a gap in r²SCAN+U+rVV10 is usually too narrow, so it needn't be nearer the real one than the gap without.", "r²SCAN+U+rVV10 can choose the wrong magnetic order, or give one to a crystal that really has none.", "With a U, an order of the d orbitals can distort a crystal far more than it really does."], "caution": "Some of these results are doubtful; see the notes after them.", "structure": {"cell": {"a": 6.319, "b": 7.522, "c": 7.617, "alpha": 60.67, "beta": 89.56, "gamma": 89.44}, "sites": [["V", "1a", 0, 0, 0], ["V", "1a", 0.0011, 0.4642, 0.995], ["V", "1a", 0.9978, 0.9872, 0.4786], ["Se", "1a", 0.7713, 0.1423, 0.1621], ["I", "1a", 0.7474, 0.1512, 0.6548], ["I", "1a", 0.7507, 0.6497, 0.1526], ["I", "1a", 0.7535, 0.6447, 0.6575], ["Br", "1a", 0.2228, 0.8131, 0.8268], ["Br", "1a", 0.2271, 0.3082, 0.3132], ["Br", "1a", 0.2334, 0.8283, 0.3204], ["Br", "1a", 0.2405, 0.3084, 0.835]], "relaxed_in": "r²SCAN+U+rVV10 (U = 1 eV on V)", "starting_structure": "a calculated one, made by putting other elements into a structure from the Materials Project or the Crystallography Open Database and relaxing it with the learned potential PET-OMat"}, "values": {"sites": {"V1": {"Vzz_1e21_V_per_m2": -7.28, "asymmetry": 0.35, "isotope": "51V", "quadrupole_coupling_size_MHz": 9.16, "highest_NQR_line_MHz": 1.94}, "V2": {"Vzz_1e21_V_per_m2": -7.77, "asymmetry": 0.02, "isotope": "51V", "quadrupole_coupling_size_MHz": 9.77, "highest_NQR_line_MHz": 2.09}, "V3": {"Vzz_1e21_V_per_m2": -8.52, "asymmetry": 0.15, "isotope": "51V", "quadrupole_coupling_size_MHz": 10.7, "highest_NQR_line_MHz": 2.29}, "Se": {"Vzz_1e21_V_per_m2": -8.76, "asymmetry": 0.85}, "I1": {"Vzz_1e21_V_per_m2": -24.7, "asymmetry": 0.64, "isotope": "127I", "quadrupole_coupling_size_MHz": 410, "highest_NQR_line_MHz": 115}, "I2": {"Vzz_1e21_V_per_m2": -32.1, "asymmetry": 0.47, "isotope": "127I", "quadrupole_coupling_size_MHz": 534, "highest_NQR_line_MHz": 154}, "I3": {"Vzz_1e21_V_per_m2": -27.8, "asymmetry": 0.48, "isotope": "127I", "quadrupole_coupling_size_MHz": 463, "highest_NQR_line_MHz": 133}, "Br1": {"Vzz_1e21_V_per_m2": -7.02, "asymmetry": 0.31, "Vzz_axis": "at 66° to its shortest bond (to V)", "isotope": "79Br", "quadrupole_coupling_size_MHz": 52.4, "highest_NQR_line_MHz": 26.6}, "Br2": {"Vzz_1e21_V_per_m2": -18.5, "asymmetry": 0.34, "Vzz_axis": "at 89° to its shortest bond (to V)", "isotope": "79Br", "quadrupole_coupling_size_MHz": 138, "highest_NQR_line_MHz": 70.3}, "Br3": {"Vzz_1e21_V_per_m2": -18.9, "asymmetry": 0.29, "Vzz_axis": "at 89° to its shortest bond (to V)", "isotope": "79Br", "quadrupole_coupling_size_MHz": 141, "highest_NQR_line_MHz": 71.6}, "Br4": {"Vzz_1e21_V_per_m2": -21.7, "asymmetry": 0.23, "Vzz_axis": "at 89° to its shortest bond (to V)", "isotope": "79Br", "quadrupole_coupling_size_MHz": 162, "highest_NQR_line_MHz": 81.8}}}, "ground_state": {"method": "r²SCAN+U+rVV10", "program": "dft", "energy_above_hull_meV_per_atom": 70, "magnetic_order": "ferromagnetic"}, "notes_on_the_results": {"notes": ["By Löwdin's projections, Br2's p orbital along the axis of Vzz holds 1.88 electrons, and the two across it 1.75 each on average; Br3's p orbital along the axis of Vzz holds 1.90 electrons, and the two across it 1.76 each on average; Br4's p orbital along the axis of Vzz holds 1.91 electrons, and the two across it 1.74 each on average. These counts move charge from anions to cations, so they compare only between sites with like neighbours, and to about 0.03 electron. In our tests an imbalance of under 0.2 electron followed the gradient poorly.", "Where the asymmetry is near 1, Vzz's sign and axis say little.", "The remaining notes are on the crystal's structure and ground state.", "The crystal's relaxation began in space group P3m1 with 11 atoms in the primitive cell, and didn't keep that symmetry.", "The electrons with a U may settle in several states, and this is the lowest that a search found in this cell."]}, "run_times": {"this_property": ["r²SCAN+U+rVV10 single point with electric field gradients (22 atoms, 64 k-points, spin-polarised): 4.8 min on 16 vCPUs (Intel Xeon).", "r²SCAN+U+rVV10 single point (22 atoms, 64 k-points, spin-polarised): 6.4 min on 16 vCPUs (Intel Xeon).", "Together these used 3.0 vCPU-hours."]}}